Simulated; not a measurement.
{"formula": "NiPdB", "space_group": "Fdd2", "property": "orbital make-up of the electronic states", "method": {"name": "r²SCAN, with Löwdin's projections of the states", "program": "our DFT code", "known_error": "In our tests on 61 crystals, our DFT code and VASP agreed within 0.05 eV on a centre and 1 point on a share nine times in ten, but another choice of orbitals often changes a share by 10 to 60% of itself, and typically moves a centre by 0.1 eV, or by 0.3 for an early metal's d and 0.7 for a metal's p."}, "notes": ["Our DFT code projects the states on free atoms' orbitals, made orthogonal by Löwdin's method, and our own script averages over energy, so counts and shares are approximate.", "A shell's centre is the mean energy of the middle 80% of its filled states, over all its element's atoms, and its marks are the means around their 10% and 90% points. Its count includes its share of the bonds, so a formally empty shell has one too.", "Energies are from the Fermi level, and states are counted down to −12 eV, or −17 for B 2p. A shell may have gaps between its marks, so its centre is a mean and needn't be a level. Weight in a distant band can pull a mark far out, and the centre too.", "Densities of states are of both spins, and are converged to about 5%, except beside narrow peaks and in dips. Those at the Fermi level are averaged over about 0.1 eV, so beside a steep edge they take in its tail.", "The rest of the states lies in shells that aren't named, such as most elements' outer s, or in no orbital, as between the atoms. Most metals' empty p shells aren't projected on, so their neighbours' counts and shares take in part of that weight."], "structure": {"cell": {"a": 8.468, "b": 9.696, "c": 6.308}, "sites": [["Ni", "16b", 0.0197, 0.1258, 0], ["Pd", "16b", 0.0797, 0.1253, 0.5769], ["B", "16b", 0.0596, 0.2307, 0.2739]], "relaxed_in": "r²SCAN", "starting_structure": "a calculated one from the Alexandria database"}, "values": {"filled_shells": {"Ni 3d": {"electrons_per_atom": 8.8, "centre_eV": -2.49, "lower_mark_eV": -4.7, "upper_mark_eV": -1.1}, "Pd 4d": {"electrons_per_atom": 9.2, "centre_eV": -3.62, "lower_mark_eV": -6.1, "upper_mark_eV": -1.4}, "B 2p": {"electrons_per_atom": 2.5, "centre_eV": -4.62, "lower_mark_eV": -6.7, "upper_mark_eV": -1.7}}, "states_at_the_fermi_level_per_eV_per_atom": 0.39, "mean_states_per_eV_per_atom_in_ranges_from_the_fermi_level": {"−1.5 to 0 eV": 0.76, "−0.3 to 0 eV": 0.33, "0 to 0.3 eV": 0.38, "0 to 1.5 eV": 0.33}, "shares_at_the_fermi_level_percent": {"Ni 3d": 36, "Pd 4d": 24, "B 2p": 23, "the rest": 17}, "states_at_the_fermi_level_per_eV_per_atom_of_its_element": {"Ni 3d": 0.42, "Pd 4d": 0.28, "B 2p": 0.27}}, "ground_state": {"method": "r²SCAN", "program": "our DFT code", "energy_above_hull_meV_per_atom": 67, "magnetic_order": "none"}, "notes_on_the_results": {"notes": ["Within 1.5 eV of the Fermi level the density of states, per eV and atom and averaged over about 0.1 eV, is highest (1.65) at −1.40 eV. Within 1.5 eV of the Fermi level it is lowest (0.19) at +0.50 eV."]}, "run_times": {"this_property": ["Our DFT code, r²SCAN single point with density of states (12 atoms, 8×8×8 k-mesh, 15×15×15 k-mesh for the density of states): 64 s on 16 vCPUs (AMD EPYC)."]}}